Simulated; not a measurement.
{"formula": "BaZnSi", "space_group": "Pmmm", "property": "plasma frequency and Fermi velocity", "method": {"name": "r²SCAN", "program": "The DFT code and BoltzTraP2 26.3.1", "known_error": "In our tests on 28 metals, its plasma frequencies missed the measured ones by 13% in the median and were mostly too high, most of all in the magnets Fe and FeSn, at 1.7 and 2.6 times the measured."}, "notes": ["BoltzTraP2 interpolated the bands from 3952 irreducible k-points. The sums over the Fermi surface are at 300 K, without spin–orbit coupling. The plasma frequency is Drude's, unscreened. All electrons are taken to have one mean free path λ, which isn't calculated. Correlations that make electrons heavier are left out."], "structure": {"cell": {"a": 4.307, "b": 4.958, "c": 7.524}, "sites": [["Ba", "1a", 0, 0, 0], ["Ba", "1d", 0.5, 0, 0.5], ["Zn", "2r", 0, 0.5, 0.3257], ["Si", "2t", 0.5, 0.5, 0.1618]], "relaxed_in": "r²SCAN", "starting_structure": "a calculated one from the Alexandria database"}, "values": {"plasma_frequency_eV": 2.17, "rms_fermi_velocity_1e5_m_per_s": 3.76, "resistivity_times_mean_free_path_1e-16_ohm_m2": 41.9, "lowest_plasma_frequency_eV": 1.74, "highest_plasma_frequency_eV": 2.73, "resistivity_times_mean_free_path_along_best_axis_1e-16_ohm_m2": 28.8, "resistivity_times_mean_free_path_along_worst_axis_1e-16_ohm_m2": 59.5}, "ground_state": {"method": "r²SCAN", "program": "dft", "energy_above_hull_meV_per_atom": 43, "magnetic_order": "none"}, "notes_on_the_results": {"notes": ["The plasma frequency is 2.73 eV along a, 1.91 along c and 1.74 along b, with a root mean square of 2.17. On their own k-mesh, these sums have 0.34 states per eV and atom at the Fermi level.", "The resistivity times λ is 28.8 × 10⁻¹⁶ Ω m² along a, 49.8 along c and 59.5 along b, with a harmonic mean of 41.9.", "The remaining notes are on the crystal's structure and ground state.", "The crystal lies 43 meV per atom above another structure of this formula, a measured one (COD 1527803) in space group P6_3/mmc."]}, "run_times": {"this_property": ["r²SCAN single point with band energies (6 atoms, 280 k-points, bands at 90 k-points): 13 s on 4 vCPUs (Intel Xeon).", "r²SCAN single point with band energies, 9 runs (6 atoms, 280 k-points): from 8 s (bands at 234 k-points) to 29 s (bands at 1,976 k-points) on 16 vCPUs, summing to 2.3 min.", "BoltzTraP2, band interpolation and Boltzmann transport, 4 runs (6 atoms, 5 bands): from 4 s (90 irreducible k-points) to 14 s (1,456 irreducible k-points) on 4 vCPUs (AMD EPYC), summing to 27 s.", "BoltzTraP2, band interpolation and Boltzmann transport (6 atoms, 5 bands, 3,952 irreducible k-points): 53 s on 32 vCPUs (AMD EPYC).", "Together these used 68 vCPU-minutes."]}}